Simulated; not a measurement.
{"what": "The passage of one Au atom through monolayer h-BN with a four-atom hole (one B and its three neighbours).", "series": ["Metals through monolayer h-BN with a four-atom hole (one B and its three neighbours) (the metal changes)", "Au through openings in monolayer h-BN (the opening changes)"], "method": "Plane-wave PAW DFT in our DFT code, with a smooth cutoff about 510 eV, Gaussian smearing of 0.01 eV, a dipole correction and a search for lower electronic states at each minimum and top. Structures, and every value that names no other method, are from r²SCAN+rVV10 on Γ alone, at its own lattice constant. The values of HSE06+rVV10, rev-vdW-DF2, RPBE are single points at those structures, and not their own minima or saddles. HSE06's rVV10 has our DFT code's own fitted damping. RPBE has no dispersion. The periodic cell is neutral, with one guest, and the sheet free-standing, with no substrate, metal film or field. Energies are static, with no zero-point or thermal terms, and with collinear spin and no spin–orbit coupling.", "search": "The learned potential PET-MAD-S 1.6 proposed the structures: it dropped the atom on up to ten spots of each face (or of one, where they're alike) and put it at 16 random places in the sheet, all within 3.1 Å of the defect's middle. The minima and tops given here were then relaxed in r²SCAN+rVV10, with every atom free and the cell fixed, the tops by a climbing elastic band. The atom was also dropped into the widest channel, and straight over the potential's best landing, in r²SCAN+rVV10 itself. The path is the lowest over all those hops, which may be joined through copies by symmetry. Hops that looked far lower than the highest weren't climbed. No path was tried on which the atom stays behind in place of one of the sheet's, so a lower route may exist.", "lab_check": "The barriers are unchecked, as we found no measured one for a metal's passage through a known opening. Against related measurements, mostly on supported sheets or bulk crystals, r²SCAN+rVV10 missed two of our marks. Taking a top under the free atom's energy plus 0.3 eV as passable, it gave 4 of 5 reported outcomes (3 of them inferred with DFT's help), but not the only one that was blocked, Au at bilayer silica. For K on graphene it gave a binding 46% (0.46 eV) stronger, and a height just over 7% lower, than those on graphite, against marks of 25% and 7%. It met our marks on 6 bond lengths in graphene's holes (1.2% off on average; 4 are EXAFS fits of N-doped carbon powders) and on adatoms' sites and magnetism (5 of 6 right, but not Co's site).", "known_errors": "The search can miss a lower path or minimum. A second one, with other random starts and twice the effort, moved 5 of 58 random cases' barriers by over 0.1 eV: one down by 0.4 eV (53%), and four up by 8 to 14%. Another learned potential led DFT to a barrier over 0.1 eV lower in 2 of 27 (by 4 to 5%), and to such a deeper minimum in 1 of 28 (by 7% of its binding). Cells about twice as large moved 10 barriers by 0.05 eV on average (1.5% of their mean, but 45% of the smallest), and their binding energies by up to 7%, though the cases that depend most on the k-mesh weren't among them. In 4 cases VASP, on the same structures, differed by up to 0.02 eV in the barrier (at most 8%) and up to 0.13 eV in the binding energy (29% of that one).", "definitions": "A minimum counts if the guest has pulled none of the sheet's atoms from its place and lies within 3.9 Å of the defect's axis, or else only where no other was found. A landing is the lowest such one that an atom dropped from that side relaxed into, which can lie within the sheet, or at which the proposed paths stopped at over 0.5 Å from the middle on that side, if the way from there has the same top. A barrier is the path's top over that landing, so it leaves out the energy to get away again afterwards. The binding energy is the free atom's and the empty sheet's, less that of the deepest minimum that counts, which needn't lie on the path. A height is over the sheet's middle plane, as that lies about the atom. The solid metal is fcc Au.", "empty_sheet": {"cell": "B35N33", "unstrained_lattice_constant_A": 2.499, "faces_are_alike": true, "widest_straight_channel_radius_to_the_nuclei_A": 2.35, "buckling_A": 0.0, "cell_moment_muB": {"r²SCAN+rVV10": 0.0, "HSE06+rVV10": 0.0, "rev-vdW-DF2": 0.0, "RPBE": 0.0}, "highest_filled_and_lowest_empty_level_from_the_upper_vacuum_eV": {"r²SCAN+rVV10": [-6.24, -2.05], "HSE06+rVV10": [-6.78, -1.82]}, "about": "This is the lowest form that was found from starts near the plain cut. One whose atoms have hopped to other sites could be lower.", "largest_move_as_the_opening_relaxed_A": 0.27}, "free_atom_moment_muB": {"r²SCAN+rVV10": 1.0, "HSE06+rVV10": 1.0, "rev-vdW-DF2": 1.0, "RPBE": 1.0}, "outcome": "In r²SCAN+rVV10 the opening holds the atom 1.7 eV more tightly than the perfect sheet does, so getting away costs more than passing.", "energies": {"barrier_from_above_eV": {"r²SCAN+rVV10": 0.12, "HSE06+rVV10": 0.07, "rev-vdW-DF2": 0.19, "RPBE": 0.39}, "binding_energy_eV": {"r²SCAN+rVV10": 2.22, "HSE06+rVV10": 1.8, "rev-vdW-DF2": 1.8, "RPBE": 1.07}, "top_over_the_free_atom_eV": {"r²SCAN+rVV10": -2.1, "HSE06+rVV10": -1.73, "rev-vdW-DF2": -1.61, "RPBE": -0.68}, "deepest_minimum_over_the_solid_metal_eV": {"r²SCAN+rVV10": 1.6}, "top_over_the_solid_metal_eV": {"r²SCAN+rVV10": 1.72}, "deepest_minimum_over_an_adatom_on_the_perfect_sheet_eV": {"r²SCAN+rVV10": -1.68, "HSE06+rVV10": -1.48, "rev-vdW-DF2": -1.43, "RPBE": -1.26}, "top_over_an_adatom_on_the_perfect_sheet_eV": {"r²SCAN+rVV10": -1.56, "HSE06+rVV10": -1.41, "rev-vdW-DF2": -1.24, "RPBE": -0.87}}, "agreement": {"barrier_from_above": "The 4 functionals span 0.32 eV (267% of r²SCAN+rVV10's value), and agree on the sign.", "binding_energy": "The 4 functionals span 1.15 eV (52% of r²SCAN+rVV10's value), and agree on the sign.", "top_over_the_free_atom": "The 4 functionals span 1.42 eV (68% of r²SCAN+rVV10's value), and agree on the sign."}, "landing_from_above": {"height_A": 1.59, "nearest_neighbours_A": {"B": [2.1, 2.1]}, "guest_hirshfeld_moment_muB": 0.57, "guest_bader_charge_e": -0.58, "largest_move_of_a_sheet_atom_A": 0.35, "cell_moment_muB": {"r²SCAN+rVV10": 1.0, "HSE06+rVV10": 1.0, "rev-vdW-DF2": 1.0, "RPBE": 1.0}, "highest_filled_and_lowest_empty_level_from_the_upper_vacuum_eV": {"r²SCAN+rVV10": [-4.06, -2.54], "HSE06+rVV10": [-4.17, -2.43]}}, "top_of_the_path": {"height_A": -0.78, "nearest_neighbours_A": {"B": [2.06, 2.06]}, "guest_hirshfeld_moment_muB": 0.44, "guest_bader_charge_e": -0.64, "sheet_bonds_opened": ["B–B from 2.00 to 2.56 Å"], "largest_move_of_a_sheet_atom_A": 0.32, "cell_moment_muB": {"r²SCAN+rVV10": 1.0, "HSE06+rVV10": 1.0, "rev-vdW-DF2": 1.0, "RPBE": 1.0}, "highest_filled_and_lowest_empty_level_from_the_upper_vacuum_eV": {"r²SCAN+rVV10": [-3.05, -2.38], "HSE06+rVV10": [-3.14, -2.19]}, "energy_of_bending_the_sheet_alone_eV": 1.33}, "path": {"about": "From above to below, in r²SCAN+rVV10. Energies count from the landing from above, and the images' include the smearing's entropy.", "steps": [{"minimum_eV": 0.0, "height_A": 1.59, "nearest_neighbours_A": {"B": [2.1, 2.1]}}, {"hop": "climbed", "top_eV": 0.12, "images_height_A": [1.59, 1.12, 0.62, -0.11, -0.78, -1.04, -1.59], "images_eV": [0.0, 0.09, 0.11, 0.05, 0.12, 0.1, 0.0], "images_cell_moment_muB": [1.0, 1.0, 1.0, 1.0, 1.0, 1.0, 1.0], "its_dips_relaxed": [{"minimum_eV": 0.05, "height_A": -0.1, "nearest_neighbours_A": {"B": [2.07, 2.07]}}]}, {"minimum_eV": 0.0, "height_A": -1.59, "nearest_neighbours_A": {"B": [2.1, 2.1]}}], "crosses_this_far_from_the_axis_A": 0.5}, "structures": {"about": "Cartesian positions in Å, from r²SCAN+rVV10, of the guest and of 24 of the sheet's atoms about its way.", "cell": [[14.996, 0.0, 0.0], [-7.498, 12.987, 0.0], [0.0, 0.0, 14.0]], "empty": ["B -1.00 2.13 0.00", "N -1.22 3.57 0.00", "B 1.34 -1.93 0.00", "N 2.48 -2.84 0.00", "B 2.34 -0.19 0.00", "N 3.70 -0.73 0.00", "B 1.00 2.13 0.00", "N 2.26 1.31 0.00", "B 0.00 4.34 0.00", "N 1.22 3.57 0.00", "B 3.76 -2.17 0.00", "B 3.61 2.09 0.00", "B -4.96 -0.01 0.00", "N -3.70 -0.73 0.00", "B -2.49 -4.29 0.00", "N -1.23 -4.98 0.00", "B -3.76 -2.17 0.00", "N -2.48 -2.84 0.00", "B -2.34 -0.19 0.00", "B -3.61 2.09 0.00", "N -2.26 1.31 0.00", "B 0.00 -4.17 0.00", "B -1.34 -1.93 0.00", "N 0.00 -2.61 0.00"], "landing_from_above": ["Au -1.02 -0.59 1.69", "B -1.04 2.18 -0.01", "N -1.23 3.61 -0.06", "B 1.37 -1.99 -0.01", "N 2.51 -2.87 -0.06", "B 2.34 -0.21 0.00", "N 3.70 -0.74 -0.01", "B 0.99 2.13 0.01", "N 2.25 1.30 0.01", "B 0.00 4.36 -0.02", "N 1.21 3.57 0.01", "B 3.77 -2.18 -0.04", "B 3.60 2.08 0.00", "B -4.97 0.01 0.06", "N -3.71 -0.70 0.16", "B -2.48 -4.31 0.07", "N -1.22 -5.01 0.01", "B -3.72 -2.15 0.16", "N -2.47 -2.86 0.17", "B -2.45 0.00 0.27", "B -3.66 2.15 -0.04", "N -2.34 1.43 0.01", "B 0.03 -4.25 -0.03", "B -1.22 -2.12 0.27", "N 0.07 -2.74 0.01"], "top_of_the_path": ["Au -0.53 -0.31 -0.81", "B -1.09 2.19 0.03", "N -1.24 3.62 0.03", "B 1.35 -2.04 0.03", "N 2.52 -2.88 0.03", "B 2.34 -0.19 0.00", "N 3.69 -0.75 -0.03", "B 1.01 2.13 0.00", "N 2.27 1.31 0.03", "B 0.00 4.36 -0.02", "N 1.20 3.57 -0.03", "B 3.77 -2.18 -0.02", "B 3.60 2.08 0.03", "B -4.97 0.02 -0.05", "N -3.69 -0.68 -0.13", "B -2.47 -4.31 -0.05", "N -1.22 -5.03 0.04", "B -3.70 -2.14 -0.14", "N -2.44 -2.86 -0.13", "B -2.45 0.06 -0.15", "B -3.70 2.18 0.08", "N -2.41 1.49 0.07", "B 0.04 -4.30 0.08", "B -1.17 -2.16 -0.15", "N 0.08 -2.83 0.07"]}, "run_times": ["relaxation with r²SCAN+rVV10 in our DFT code (2 atoms): 4 s on 8 vCPUs (AMD EPYC).", "starting structures, relaxed by the learned potential PET-MAD-S 1.6 (68 atoms): 52 s on 4 vCPUs (AMD EPYC).", "r²SCAN+rVV10 relaxations in our DFT code, with searches for lower electronic states, 25 runs (68 to 69 atoms): 28 to 205 s each on 16 vCPUs (AMD EPYC, Intel Xeon).", "a search for resting places and paths, by the learned potential PET-MAD-S 1.6 (69 atoms): 173 s on 8 vCPUs (AMD EPYC).", "r²SCAN+rVV10 climbing elastic band in our DFT code, with a search for lower electronic states at its top (69 atoms): 1,337 s on 16 vCPUs (Intel Xeon).", "single points in our DFT code, with searches for lower electronic states, by r²SCAN+rVV10, rev-vdW-DF2, RPBE, 4 runs (1 to 69 atoms): 40 to 152 s each on 16 vCPUs (AMD EPYC).", "HSE06+rVV10 single point in our DFT code, started from r²SCAN+rVV10's, with searches for lower electronic states, 4 runs (1 to 69 atoms): 17 to 27 s each on one H200.", "single points in our DFT code, with searches for lower electronic states, by r²SCAN+rVV10 (68 atoms): 51 s on 16 vCPUs (Intel Xeon).", "r²SCAN+rVV10 relaxation of the solid metal in our DFT code (1 atoms): 14 s on 8 vCPUs (AMD EPYC)."]}